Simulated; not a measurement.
{"formula": "Ta11Al4", "space_group": "P2/m", "property": "relaxed structure and formation energy", "method": {"name": "r²SCAN", "program": "dft", "known_error": "On alloys and other crystals with few anions or none in our tests, it missed measured formation enthalpies by 0.05 eV per atom and volumes by 1.5% on average. Its competing phases and elements may have used any of our builds. Put on one zero, their energies agreed within 0.13 meV per atom in nine of ten, but about one magnetic run in fifty ended in another state."}, "notes": ["A learned potential took the relaxation's first steps, and DFT finished it. No distortion of lower symmetry was looked for, except any that an order of spins or orbitals brings, so the crystal may be unstable against one.", "The values with spin–orbit coupling rest on a further run, with no atom moved. All the others leave it out.", "The hull is built from a list of measured and predicted phases of these elements, in the same method. Most of those were relaxed by a learned potential and then loosely by DFT, which in a few left the potential's cell as it was.", "In our tests the cohesive energies of 22 transition metals missed by 0.4 eV per atom on average, and a compound carries its elements' errors in proportion.", "The states at the Fermi level are averaged over about 0.1 eV.", "A label such as Ta1 counts that element's sites, in the structure's order.", "The formation energy is relative to bcc Ta and fcc Al.", "Our list of phases has no other structure of this formula, so none was compared.", "The relaxed crystal is itself among the listed phases, one from the Materials Project."], "structure": {"cell": {"a": 9.972, "b": 5.182, "c": 10.051, "beta": 90.41}, "sites": [["Ta", "2m", 0.1282, 0, 0.4638], ["Ta", "2m", 0.2587, 0, 0.9343], ["Ta", "2m", 0.3967, 0, 0.397], ["Ta", "2m", 0.4637, 0, 0.1299], ["Ta", "2n", 0.036, 0.5, 0.6265], ["Ta", "2n", 0.1031, 0.5, 0.8974], ["Ta", "2n", 0.3712, 0.5, 0.963], ["Ta", "4o", 0.181, 0.2503, 0.1845], ["Ta", "4o", 0.3184, 0.2463, 0.6793], ["Al", "1a", 0, 0, 0], ["Al", "1h", 0.5, 0.5, 0.5], ["Al", "2m", 0.0667, 0, 0.736], ["Al", "2n", 0.2374, 0.5, 0.4349], ["Al", "2n", 0.4326, 0.5, 0.2399]], "relaxed_in": "r²SCAN", "before_relaxation": {"source": "a calculated one from the Materials Project", "space_group": "P2/m", "cell": {"a": 9.978, "b": 5.184, "c": 10.059, "beta": 90.52}, "sites": [["Ta", "2m", 0.1283, 0, 0.464], ["Ta", "2m", 0.2584, 0, 0.9341], ["Ta", "2m", 0.3966, 0, 0.3968], ["Ta", "2m", 0.464, 0, 0.1298], ["Ta", "2n", 0.0363, 0.5, 0.6265], ["Ta", "2n", 0.1028, 0.5, 0.8977], ["Ta", "2n", 0.3711, 0.5, 0.963], ["Ta", "4o", 0.1812, 0.2502, 0.1844], ["Ta", "4o", 0.3182, 0.2461, 0.679], ["Al", "1a", 0, 0, 0], ["Al", "1h", 0.5, 0.5, 0.5], ["Al", "2m", 0.0663, 0, 0.736], ["Al", "2n", 0.2374, 0.5, 0.4346], ["Al", "2n", 0.4328, 0.5, 0.2398]]}}, "values": {"formation_energy_eV_per_atom": -0.219, "energy_above_hull_meV_per_atom": 26, "cohesive_energy_eV_per_atom": 7.01, "band_gap_eV": 0.0, "states_at_fermi_level_per_eV_per_atom": 0.64, "unenhanced_sommerfeld_coefficient_mJ_per_K2_per_mol_of_atoms": 1.51, "density_g_per_cm3": 13.42, "volume_Å3_per_atom": 17.31, "magnetic_order": "none", "formation_energy_with_spin_orbit_eV_per_atom": -0.225, "band_gap_with_spin_orbit_eV": 0.0, "states_at_fermi_level_with_spin_orbit_per_eV_per_atom": 0.67, "dimensions_of_bonding": 3, "is_polar": false, "nearest_neighbours_Å": {"Ta–Ta": 2.55, "Ta–Al": 2.67, "Al–Al": 2.69}, "neighbours": {"Ta1 and Ta5": "10 Ta (2 at 2.64 to 2.80 and 8 at 3.14 to 3.20 Å) and 4 Al at 2.79 to 2.83 Å", "Ta2": "2 Al at 2.67 and 2.75 Å and 10 Ta at 2.83 to 3.04 Å [icosahedron]", "Ta3": "9 Ta at 2.76 to 3.29 Å and 6 Al (2 at 2.97 and 4 at 3.06 Å)", "Ta4": "12 Ta at 2.71 to 3.22 Å and 2 Al at 2.84 Å", "Ta6": "11 Ta at 2.75 to 3.35 Å and 4 Al (2 at 2.97 and 2 at 3.08 Å)", "Ta7": "12 Ta (4 at 2.67 to 2.84 and 8 at 3.18 to 3.22 Å) and 2 Al at 2.84 and 2.85 Å", "Ta8": "10 Ta (2 at 2.59 and 8 at 2.94 to 3.29 Å) and 4 Al at 2.87 to 2.91 Å", "Ta9": "10 Ta at 2.55 to 3.35 Å and 4 Al (2 at 2.88, 1 at 2.90 and 1 at 2.92 Å)", "Al1": "10 Ta (2 at 2.67, 4 at 2.89 and 4 at 2.97 Å) and 2 Al at 2.74 Å [icosahedron]", "Al2": "4 Al at 2.69 Å and 8 Ta (4 at 2.88 and 4 at 2.97 Å) [icosahedron]", "Al3": "1 Al at 2.74 Å and 11 Ta at 2.75 to 3.08 Å [icosahedron]", "Al4 and Al5": "2 Al at 2.69 to 2.77 Å and 10 Ta at 2.79 to 3.06 Å [icosahedron]"}, "lowest_mixture_of_other_formulas": [{"formula": "Ta2Al", "space_group": "P4_2/mnm", "share_of_atoms": 0.68, "formation_energy_eV_per_atom": -0.302, "structure_is_from": "the Materials Project"}, {"formula": "Ta7Al", "space_group": "F4_132", "share_of_atoms": 0.32, "formation_energy_eV_per_atom": -0.124, "structure_is_from": "our own calculations"}], "energy_above_that_mixture_meV_per_atom": 26}, "notes_on_the_results": {"notes": ["No lower state came from starting with parallel or opposed spins."]}, "run_times": {"relaxation_and_ground_state": ["The learned potential PET-MAD, first guess at the structure, which DFT may not use (30 atoms): 11 s on 4 vCPUs (Intel Xeon).", "r²SCAN single point, 6 runs: from 21 s (30 atoms, 72 k-points, light settings) to 3.9 min (60 atoms, 32 k-points, spin-polarised, light settings) on 4 vCPUs, summing to 9.8 min.", "r²SCAN single point, 5 runs (30 atoms): from 18 s to 44 s (both of those: 72 k-points, spin-polarised, light settings) on 16 vCPUs, summing to 2.2 min.", "r²SCAN single point, 4 runs (30 atoms, 72 k-points, spin-polarised, light settings): 3 to 4 s each on one H100 GPU, summing to 15 s.", "r²SCAN relaxation (30 atoms, 72 k-points, 6 steps): 95 s on 16 vCPUs (AMD EPYC).", "r²SCAN single point with band energies (30 atoms, 80 k-points, bands at 153 k-points): 1.8 min on 16 vCPUs (AMD EPYC).", "r²SCAN single point with density of states (30 atoms, 32 k-points, 256-point k-mesh for the density of states): 62 s on 4 vCPUs (Intel Xeon 6975P-C).", "r²SCAN+SOC single point with density of states (30 atoms, 32 k-points, 256-point k-mesh for the density of states): 99 s on 16 vCPUs (Intel Xeon).", "Together these used 2.6 vCPU-hours and 15 s of an H100."]}}